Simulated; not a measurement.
{"formula": "RbNaTiBr6", "space_group": "P312", "property": "refractive index and optical absorption", "method": {"name": "r²SCAN+rVV10 by independent particles, moved to HSE06's gap, without excitons, local fields, phonons or spin–orbit coupling", "program": "dft", "known_error": "In our tests on 54 crystals with direct gaps over 1.2 eV, it missed the refractive index measured below the gap by 3% on average, while Abbe numbers were about a quarter too high, and absorption near the edge was often only half the measured."}, "notes": ["The onsets share the error of HSE06's gap. We have no test on such crystals, and in our tests on other compounds of early transition metals HSE06 was usually wider than the measured gap, mostly an edge of absorption, by 0.4 to 1.0 eV.", "Coordinates of k are in the reciprocal axes of the conventional cell.", "The remaining notes are on the crystal's structure and ground state.", "The gap of a halide in r²SCAN+rVV10 is typically 25 to 35% too narrow, by our tests."], "caution": "Some of these results are doubtful; see the notes after them.", "values": {"refractive_index_at_long_wavelengths": 1.9, "electronic_permittivity": 3.6, "refractive_index_at_589_nm": 2.04, "refractive_index_at_589_nm_by_polarisation": {"across c": 2.04, "along c": 2.03}, "birefringence_at_long_wavelengths": 0.001, "birefringence_at_589_nm": 0.003, "abbe_number": 6.5, "onset_of_direct_absorption_at_1_per_μm_eV": 2.97, "onset_above_band_gap_eV": 0.05, "onset_of_direct_absorption_at_10_per_μm_eV": 3.05, "direct_absorption_at_589_nm_per_μm": 0, "efficiency_of_an_ideal_solar_cell_0.5_μm_thick_by_direct_absorption_percent": 4.8}, "structure": {"cell": {"a": 7.176, "c": 6.987}, "sites": [["Rb", "1a", 0, 0, 0], ["Na", "1d", "1/3", "2/3", 0.5], ["Ti", "1f", "2/3", "1/3", 0.5], ["Br", "6l", 0.3921, 0.0401, 0.711]], "relaxed_in": "r²SCAN+rVV10", "starting_structure": "a calculated one from the Alexandria database"}, "ground_state": {"method": "r²SCAN+rVV10", "program": "dft", "energy_above_hull_meV_per_atom": 68, "magnetic_order": "none"}, "notes_on_the_results": {"notes": ["Every transition is moved up by 0.93 eV, which makes the least direct gap 2.97 eV, as in HSE06. The band gap in HSE06 is 2.93 eV, and without phonons nothing is absorbed between the two.", "The transition across r²SCAN+rVV10's least direct gap, at a point near k = (0.4, 0, 0), is weak: its Kane energy 2|p|²/m is 0.02 eV, as a mean over polarisations (0.01 across c and 0.02 along c). The first transition at that point whose mean Kane energy is 1 eV or more lies 2.01 eV higher. But absorption is strong just above that gap, so the transition across the least direct gap doesn't describe the edge.", "Up to 10 eV, the mean ε₂, smoothed by 0.1 eV, has peaks of 5.4 at 3.6 eV, 3.5 at 5.0 eV, 4.1 at 6.5 eV and 3.1 at 9.5 eV.", "Sunlight (AM1.5G) offers 2.3 mA/cm² above the band gap of 2.93 eV, of which a film 500 nm thick on a mirror, with no reflection at its front, absorbs 2.0. With only the radiative loss of a perfect absorber with that gap, a film's efficiency would be 4.8%.", "Spin–orbit coupling, which is left out, narrows the band gap by 0.09 eV, and may move the onsets by as much."]}, "run_times": {"this_property": ["HSE06 single point with band energies (9 atoms, 4×4×4 k-mesh, bands at 2 k-points): 29 s on 16 vCPUs (Intel Xeon).", "r²SCAN+rVV10 single point with independent-particle optics (9 atoms, 4×4×4 k-mesh, 95 bands, k·p interpolation between the k-points): 51 s on 4 vCPUs (Intel Xeon).", "r²SCAN+rVV10 single point with independent-particle optics (9 atoms, 4×4×4 k-mesh, 1 k-point for the optics, 24 empty bands): 38 s on 4 vCPUs (Intel Xeon).", "Together these used 14 vCPU-minutes."]}}